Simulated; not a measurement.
{"formula": "Pd6PtAl", "space_group": "P4/mmm", "property": "orbital make-up of the electronic states", "method": {"name": "r²SCAN, with Löwdin's projections of the states", "program": "our DFT code", "known_error": "In our tests on 61 crystals, our DFT code and VASP agreed within 0.05 eV on a centre and 1 point on a share nine times in ten, but another choice of orbitals often changes a share by 10 to 60% of itself, and typically moves a centre by 0.1 eV, or by 0.3 for an early metal's d and 0.7 for a metal's p."}, "notes": ["Our DFT code projects the states on free atoms' orbitals, made orthogonal by Löwdin's method, and our own script averages over energy, so counts and shares are approximate.", "A shell's centre is the mean energy of the middle 80% of its filled states, over all its element's atoms, and its marks are the means around their 10% and 90% points. Its count includes its share of the bonds, so a formally empty shell has one too.", "Energies are from the Fermi level, and states are counted down to −12 eV, or −17 for Al 3p. A shell may have gaps between its marks, so its centre is a mean and needn't be a level. Weight in a distant band can pull a mark far out, and the centre too.", "Densities of states are of both spins, and are converged to about 5%, except beside narrow peaks and in dips. Those at the Fermi level are averaged over about 0.1 eV, so beside a steep edge they take in its tail.", "The rest of the states lies in shells that aren't named, such as most elements' outer s, or in no orbital, as between the atoms. Most metals' empty p shells aren't projected on, so their neighbours' counts and shares take in part of that weight.", "These states are calculated without spin–orbit coupling, which would split Pt 5d."], "structure": {"cell": {"a": 5.503, "c": 3.897}, "sites": [["Pd", "2e", 0, 0.5, 0.5], ["Pd", "4j", 0.2543, 0.2543, 0], ["Pt", "1b", 0, 0, 0.5], ["Al", "1d", 0.5, 0.5, 0.5]], "relaxed_in": "r²SCAN", "starting_structure": "a calculated one from the Alexandria database"}, "values": {"filled_shells": {"Pd 4d": {"electrons_per_atom": 9.3, "centre_eV": -2.72, "lower_mark_eV": -4.9, "upper_mark_eV": -0.6}, "Pt 5d": {"electrons_per_atom": 9.0, "centre_eV": -2.69, "lower_mark_eV": -5.0, "upper_mark_eV": -0.3}, "Al 3p": {"electrons_per_atom": 2.0, "centre_eV": -3.83, "lower_mark_eV": -5.7, "upper_mark_eV": -1.2}}, "states_at_the_fermi_level_per_eV_per_atom": 1.16, "mean_states_per_eV_per_atom_in_ranges_from_the_fermi_level": {"−1.5 to 0 eV": 1.49, "−0.3 to 0 eV": 1.75, "0 to 0.3 eV": 0.67, "0 to 1.5 eV": 0.38}, "shares_at_the_fermi_level_percent": {"Pd 4d": 76, "Pt 5d": 17, "Al 3p": 2, "the rest": 5}, "states_at_the_fermi_level_per_eV_per_atom_of_its_element": {"Pd 4d": 1.18, "Pt 5d": 1.55, "Al 3p": 0.18}}, "ground_state": {"method": "r²SCAN", "program": "our DFT code", "energy_above_hull_meV_per_atom": 33, "magnetic_order": "none"}, "notes_on_the_results": {"notes": ["Within 1.5 eV of the Fermi level the density of states, per eV and atom and averaged over about 0.1 eV, is highest (2.02) at the lower end of that range. Within 1.5 eV of the Fermi level it is lowest (0.22) at the upper end of that range.", "The remaining notes are on the crystal's structure and ground state.", "The crystal's relaxation began in space group Cmmm with 8 atoms in the primitive cell, and ended within 0.03 Å of the higher symmetry of space group P4/mmm."]}, "run_times": {"this_property": ["Our DFT code, r²SCAN single point with density of states (8 atoms, 441 k-points, 2,448-point k-mesh for the density of states): 23 s on 16 vCPUs (AMD EPYC)."]}}